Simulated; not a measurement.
{"formula": "Ta2W2O11", "space_group": "R-3m", "property": "point defect", "of": {"defect": "O vacancy", "site": ["O", "18h", 0.1611, 0.8389, 0.0754]}, "method": {"name": "DD-RSH-CAM supercell at one k-point, with the atoms held where r²SCAN+rVV10 left them after a search in PBEsol, and corrected for its size", "program": "VASP 6.6.1, with our DFT code for the band gap and the permittivities, and pydefect 0.10.1 for the correction", "known_error": "Seven anion vacancies' levels were 0.2 eV from measured ones on average."}, "notes": ["Only the nearest neighbours are listed, so longer bonds may be left out.", "The remaining notes are on the crystal's structure and ground state.", "In a wide-gap oxide of Ti, V, Nb, Ta, Mo or W, the gap in r²SCAN+rVV10 is typically 0 to 15% below the measured edge of absorption, by our tests.", "With spin–orbit coupling a gap in r²SCAN+rVV10 is usually too narrow, so it needn't be nearer the real one than the gap without."], "caution": "Some of these results are doubtful; see the notes after them.", "values": {"host_band_gap_eV": 5.84, "stable_charges": [2, 1, 0], "further_charges_may_be_stable": true, "transition_levels": [{"charges": "+2/+1", "above_valence_band_eV": 3.63, "below_conduction_band_eV": 2.22}, {"charges": "+1/0", "above_valence_band_eV": 4.36, "below_conduction_band_eV": 1.49}]}, "structure": {"cell": {"a": 5.644, "c": 24.981}, "sites": [["Ta", "6c", 0, 0, 0.1271], ["W", "6c", 0, 0, 0.3843], ["O", "6c", 0, 0, 0.3153], ["O", "9d", 0.5, 0, 0.5], ["O", "18h", 0.1611, 0.8389, 0.0754]], "relaxed_in": "r²SCAN+rVV10", "starting_structure": "a calculated one from the Open Quantum Materials Database"}, "ground_state": {"method": "r²SCAN+rVV10", "program": "our DFT code", "energy_above_hull_meV_per_atom": 58, "magnetic_order": "none"}, "notes_on_the_results": {"notes": ["Charges from +2 to 0 were calculated, in a supercell of 60 atoms whose images lie 10.6 Å apart. There, at one mean-value k-point, away from Γ, VASP relaxed nine defect structures with PBEsol, and then, with r²SCAN+rVV10, the best at each charge that the defect held. A relaxation stops, often at its first step in the second functional, once it is predicted to gain under 4 meV more in the first or 8 meV in the second, and that gain is counted. One that runs out of steps may have up to 50 meV left. The size correction (after Kumagai and Oba) uses a static permittivity taken as 8 to 35 by axis. In our DFT code's perturbation theory with r²SCAN a polar vibration is too near zero in frequency to fix the permittivity, and that vibration is taken as real and very soft. Of two sites it is on the one that is lowest at a charge of +2, by 0.08 eV in PBEsol. Its other charges were started only there, and on another site its levels may differ.", "VASP then ran DD-RSH-CAM on three of the defect's structures and on the perfect cell, with the atoms held. Those are the states that were stable in r²SCAN or might become so, and the hybrid hasn't tested any other charge. The valence-band top is the perfect cell's highest level, moved by r²SCAN's step from its k-point to the true top, and the gap of 5.8 eV is DD-RSH-CAM's by our DFT code. These values leave out spin–orbit coupling, which narrows the ground state's gap by 0.15 eV. DD-RSH-CAM's share of exact exchange falls from 100% at short range to 25% at long range, which is the inverse of the crystal's electronic permittivity, and is half way between at 0.4 Å. Where a band edge is made of d levels whose shell isn't full, DD-RSH-CAM's gap can be far too wide: by 1 to 3 eV in the monoxides from MnO to NiO (Liu et al., 2020, J. Phys.: Condens. Matter 32, 015502). In our tests it is 0.7 eV too wide in TiO₂, whose shell is empty, and in LiCoO₂, whose cobalt has no moment, it is 6.5 eV where HSE06 gives 4.2.", "As the Fermi level rises through the gap, the defect's charge goes from +2 to +1, then 0. (+2/+1) lies 3.63 eV above the valence-band top and 2.22 eV below the conduction-band bottom. (+1/0) lies 4.36 eV above the valence-band top and 1.49 eV below the conduction-band bottom. No negative state was found to be stable in the gap.", "Counting from the valence-band top, the study from r²SCAN+rVV10's energies, in HSE06's gap of 4.3 eV, has (+2/0) at 3.22 eV. That puts (+2/0) 1.08 eV below HSE06's conduction-band bottom.", "At a charge of +2, one O atom nearby moves 1.3 Å, to lie between two empty sites, and then has 2 W at 1.86 to 2.16 Å, while 2 other O atoms move 0.9 to 1.3 Å. At a charge of +1, with one unpaired electron and 87% of the atoms' spin on one W, its nearest W (at first 1.79 Å away) moves about 0.05 Å inwards, and its nearest Ta (at first 2.04 Å away) moves about 0.25 Å outwards. At a charge of 0, its nearest W (at first 1.79 Å away) moves about 0.4 Å inwards, and its nearest Ta (at first 2.04 Å away) moves about 0.1 Å inwards.", "At a charge of +2, DD-RSH-CAM leaves a force of 1.6 eV/Å, net of any in the perfect cell, on an atom, so that state might gain up to some tenths of an eV by relaxing.", "It didn't settle on every site, so a lower one may have been missed. No run was made at a negative charge, since the search stops where PBEsol shows no level of the defect's own for more electrons, so such a state isn't ruled out."]}, "run_times": {"this_property": ["Our DFT code, r²SCAN DFPT permittivity and Born charges with their ground state (15 atoms, 49 k-points, further k-points of its own for the field's response): 12 s on 16 vCPUs (AMD EPYC).", "Our DFT code, RPA@r²SCAN dielectric matrix at one q-point with its ground state (15 atoms, 4 k-points, 958 empty bands, 150 eV screening cutoff): 24 s on 16 vCPUs (Intel Xeon).", "Our DFT code, DD-RSH-CAM single point (15 atoms, 25 k-points): 25 s on 16 vCPUs (Intel Xeon).", "Our DFT code, DD-RSH-CAM's screened stand-in single point with band energies (15 atoms, 25 k-points, bands at 2 k-points): 35 s on 16 vCPUs (AMD EPYC).", "Our DFT code, r²SCAN single point, 2 runs (15 atoms): 7 s (49 k-points) and 10 s (196 k-points) on 4 vCPUs (AMD EPYC).", "Our DFT code, r²SCAN single point with band energies, 2 runs (15 atoms, 49 k-points): 8 s (bands at 12 k-points) and 11 s (bands at 35 k-points) on 4 vCPUs (AMD EPYC).", "Our DFT code, HSE06 single point with band energies (15 atoms, 25 k-points, bands at 2 k-points): 30 s on 16 vCPUs (AMD EPYC).", "Our DFT code, r²SCAN single point with band energies (15 atoms, 108 k-points, bands at 4 k-points): 4 s on 4 vCPUs (AMD EPYC).", "Our DFT code, r²SCAN DFPT Γ-point phonons, permittivity and Born charges with their ground state (15 atoms, 49 k-points, further k-points of its own for the field's response): 22 s on 16 vCPUs (AMD EPYC).", "pydefect, finite-size charge corrections, 10 runs: 2 to 3 s each on 4 vCPUs (AMD EPYC), summing to 24 s.", "Its runs, timed or not, include those on the perfect crystal, and the semilocal search for the defect's structures."]}}